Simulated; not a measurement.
{"formula": "TlLaZnSe3", "space_group": "Cmcm", "property": "electric field gradients and quadrupole couplings", "method": {"name": "r²SCAN+rVV10", "program": "dft", "known_error": "In our tests on 74 crystals, 83 quadrupole couplings of various elements lay typically 10% from the measured ones, and within 25% four times in five, though small ones can be far off."}, "notes": ["The gradients are for atoms at rest. Vzz is the tensor's principal value of largest size. A coupling is the size of eQVzz/h, for the isotope's tabulated quadrupole moment Q (Stone, IAEA, INDC(NDS)-0833, 2021). A site's number counts its element's sites in the structure's order.", "Spin–orbit coupling is left out, which can move the gradients at and beside Tl. In our tests it moved some heavy elements' by next to nothing, and Bi's in Bi₂Se₃ by over half.", "We haven't compared a gradient at Tl with measurement, so the known error doesn't cover it.", "The remaining notes are on the crystal's structure and ground state.", "The gap in r²SCAN+rVV10 is typically 20 to 30% too narrow, by our tests."], "caution": "Some of these results are doubtful; see the notes after them.", "structure": {"cell": {"a": 4.253, "b": 14.16, "c": 11.435}, "sites": [["Tl", "4c", 0, 0.2511, 0.25], ["La", "4a", 0, 0, 0], ["Zn", "4c", 0, 0.5394, 0.25], ["Se", "4c", 0, 0.9352, 0.25], ["Se", "8f", 0, 0.3641, 0.5739]], "relaxed_in": "r²SCAN+rVV10", "starting_structure": "a calculated one from the Open Quantum Materials Database"}, "values": {"sites": {"Tl": {"Vzz_1e21_V_per_m2": -4.15, "asymmetry": 0.46}, "La": {"Vzz_1e21_V_per_m2": 5.27, "asymmetry": 0.01, "Vzz_axis": "at 76° to its shortest bond (to Se)", "isotope": "139La", "quadrupole_coupling_size_MHz": 26.2, "highest_NQR_line_MHz": 5.62}, "Zn": {"Vzz_1e21_V_per_m2": -3.96, "asymmetry": 0.13, "isotope": "67Zn", "quadrupole_coupling_size_MHz": 11.7, "highest_NQR_line_MHz": 3.49}, "Se1": {"Vzz_1e21_V_per_m2": 15.0, "asymmetry": 0.95}, "Se2": {"Vzz_1e21_V_per_m2": 15.5, "asymmetry": 0.24}}}, "ground_state": {"method": "r²SCAN+rVV10", "program": "dft", "energy_above_hull_meV_per_atom": 42, "magnetic_order": "none"}, "notes_on_the_results": {"notes": ["Among the atoms of La, Vzz lies along 2 different directions.", "Where the asymmetry is near 1, Vzz's sign and axis say little."]}, "run_times": {"this_property": ["r²SCAN+rVV10 single point with electric field gradients (12 atoms, 108 k-points): 44 s on 4 vCPUs (Intel Xeon)."]}}